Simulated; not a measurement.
{"formula": "P4S3I2", "space_group": "P-1", "property": "band gap", "method": {"name": "HSE06, without phonons or spin–orbit coupling, but for the values that name the coupling", "program": "dft", "known_error": ""}, "notes": ["The change that spin–orbit coupling makes to the gap is from HSE06 made self-consistent with it.", "Coordinates of k are in the reciprocal axes of the conventional cell."], "structure": {"cell": {"a": 7.287, "b": 7.345, "c": 19.516, "alpha": 94.7, "beta": 90.34, "gamma": 90.75}, "sites": [["P", "2i", 0.0087, 0.3967, 0.3807], ["P", "2i", 0.0601, 0.9401, 0.3995], ["P", "2i", 0.0679, 0.4814, 0.8816], ["P", "2i", 0.1044, 0.2767, 0.9578], ["P", "2i", 0.1894, 0.9933, 0.6589], ["P", "2i", 0.2142, 0.6182, 0.5433], ["P", "2i", 0.4493, 0.2864, 0.8403], ["P", "2i", 0.4662, 0.4494, 0.1048], ["S", "2i", 0.1026, 0.7591, 0.705], ["S", "2i", 0.1701, 0.2027, 0.4298], ["S", "2i", 0.1994, 0.3537, 0.7955], ["S", "2i", 0.2781, 0.6585, 0.9279], ["S", "2i", 0.3256, 0.8839, 0.5683], ["S", "2i", 0.3665, 0.1695, 0.9321], ["I", "2i", 0.1099, 0.9572, 0.0991], ["I", "2i", 0.2551, 0.8441, 0.298], ["I", "2i", 0.3971, 0.2834, 0.2084], ["I", "2i", 0.4327, 0.4185, 0.6]], "relaxed_in": "r²SCAN+rVV10", "starting_structure": "a measured one from the Crystallography Open Database"}, "values": {"band_gap_eV": 2.89, "gap_type": "direct", "valence_top_at": "zone-boundary point k = (0.5, 0, 0)", "conduction_bottom_at": "zone-boundary point k = (0.5, 0, 0)", "least_direct_gap_eV": 2.89, "band_gap_with_spin_orbit_eV": 2.85, "least_direct_gap_with_spin_orbit_eV": 2.85}, "ground_state": {"method": "r²SCAN+rVV10", "program": "dft", "energy_above_hull_meV_per_atom": 0, "band_gap_eV": 2.23, "band_gap_with_spin_orbit_eV": 2.2, "magnetic_order": "none"}, "notes_on_the_results": {"notes": ["The conduction bands are as low at a point near k = (0.06, 0.28, −0.2), to within 0.01 eV.", "The remaining notes are on the crystal's structure and ground state.", "An estimate puts this formula's other structure higher. It rests on a stored DFT result in the DFT code's r²SCAN+D4, shifted by a fit to the scale of the DFT code's r²SCAN+rVV10. Only the shift depends on a structure that a learned potential relaxed."]}, "run_times": {"this_property": ["HSE06 single point with band energies, 2 runs (36 atoms, 9 k-points): 38 s (bands at 2 k-points) and 67 s (bands at 11 k-points) on 32 vCPUs (Intel Xeon).", "HSE06+SOC single point with band energies (36 atoms, 9 k-points, bands at 2 k-points): 5.0 min on 32 vCPUs (Intel Xeon).", "Together these used 3.6 vCPU-hours."]}}